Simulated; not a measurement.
{"material": "amorphous SiO₂/largely crystalline HfO₂ with an oxide layer of Sn, at 3.6×10¹⁴ cations/cm²", "family": "thinner and thicker dipole layers between amorphous silica and largely crystalline hafnia", "design": {"dopant": "Sn", "codopant": null, "share": 50, "cations": 4}, "added_cations_1e14_per_cm2": {"Sn": 3.63}, "method": "Learned potentials made this structure. NEP89 quenched the two films, and PET-MAD relaxed them, and then, with every mass set to 25 u, melted the middle of the stack at 5000 K, held it at 3200 K for 4.5 ps, cooled it to 1400 K in 9 ps and then to 100 K, and relaxed it. r²SCAN at 500 eV (PAW, Γ point, dipole correction) then relaxed it for up to 12 steps, towards 0.12 eV/Å. Atoms tagged 0 stayed where the potentials put them, and those tagged 2 moved as one body. The undoped stacks' and crystalline oxides' values were calculated beforehand in the DFT code, with the same PAW files. A threshold shift is the vacuum step of a blank, which is the same stack with a layer of HfO₂, less this stack's. The blank's layer has as many cations as this one. What HSE06 adds to the blank is taken from a blank with eight. No cell was tested for whether bonds still join the silica to the hafnia.", "check_against_measurements": "At this dose the method failed its check. With La, Al and Y, mean shifts from the blank were 0.165 V off, where predicting no shift gives 0.166, though the three came out in the measured order. From the stack with no layer, which wasn't the check's zero, they were 0.05 V off. The measured values were interpolated or scaled from other doses, and the other elements and quantities are unchecked at this one. No measured shift was compared for Sn.", "limits": "There is no silicon channel, gate metal or fixed charge, and the layer was put at the interface by hand. The potentials have no explicit long-range electrostatics. PET-MAD's energies favour large dipoles more than r²SCAN's do, so it probably exaggerates differences between layers. The slab's free faces can set its gap. The melt's height is fixed by an assumed volume for each oxide, which the added thickness mostly repeats.", "note": "This is one small glass. Its step scatters from glass to glass by 0.6 to 1.2 V, depending on the layer, so only the mean of many is a prediction. A state's shares are as the DFT code divides it among the atoms, and another division would give other shares.", "zero_of_the_shifts": "The blank only adds HfO₂ to HfO₂, which should shift nothing, yet its vacuum step lies 0.21 ± 0.05 V from that of the stack with no layer, for an unknown cause. So the zero of these shifts is unsure by about that much, and those from the blank were mostly more negative than the measured ones. This layer's mean shift is negative from the blank and positive from the stack with no layer, so the calculation doesn't show which way it moves a threshold.", "threshold_shift_of_all_cells_V": {"mean": -0.082, "standard_error": 0.066, "cells": 118, "mean_from_the_stack_with_no_layer": 0.111}, "r2SCAN": {"vacuum_step_hafnia_less_silica_eV": -0.792, "slab_gap_eV": 1.874, "highest_filled_state_shares": {"O": 0.95, "Si": 0.0, "Hf": 0.05, "Sn": 0.0}, "lowest_empty_state_shares": {"O": 0.57, "Si": 0.03, "Hf": 0.03, "Sn": 0.38}, "threshold_shift_V": -1.026, "largest_force_left_eV_per_angstrom": 0.486, "dopants": {"Sn": {"effective_coordination_number": 4.65, "oxygen_bond_angstrom": 2.009, "share_of_its_oxygens_on_Si": 0.44, "share_of_its_oxygens_on_Hf": 0.67}}, "Si_O_Si_bridges": 42, "oxygens_on_one_Si": 12, "O_O_bonds": 0}, "structure_from_the_learned_potentials": {"cell_angstrom": [10.5, 10.5, 28.0], "elements": "O O O Si O O Si Si O O O O O O Si O O Si Si O O O Si O O Si Si Si Si O O O Si Si O O O O O O O O O Si O Si O O O O O O Si Si Si O Si O Si O Si O O Si O Si Si O O O O O O O Hf Hf O O O Hf O O O Hf O Hf Hf O O O O Hf O Hf O O Hf O Hf O Hf O O Hf O Hf O O O O O O Hf O O O O Hf Hf Hf O O O O O Hf O Hf O O O Hf Hf Hf O O Hf O Hf O O O O O O O Sn O O Sn O O O Sn Sn O", "tags": "010101000100110001111001111100000010100001110011001100111000000011110011212111122111122221111111211112222122122221112211222111121211211221221121111111111111", "positions_angstrom": [[1.491, 1.993, 8.768], [2.094, 4.245, 10.026], [9.067, 2.102, 5.262], [6.454, 7.918, 13.334], [9.126, 8.83, 7.42], [10.314, 7.821, 9.778], [10.117, 4.784, 8.144], [3.852, 3.66, 6.431], [1.049, 8.034, 7.486], [4.906, 8.688, 10.146], [8.272, 7.332, 5.419], [5.706, 0.946, 7.989], [7.5, 2.32, 9.476], [0.399, 10.14, 8.849], [5.2, 6.271, 7.046], [8.322, 10.027, 5.224], [3.523, 3.583, 7.991], [0.748, 0.918, 9.766], [1.709, 4.803, 11.475], [3.066, 5.175, 12.298], [6.156, 6.436, 12.684], [2.605, 4.09, 5.519], [10.39, 8.672, 8.422], [1.577, 0.573, 11.099], [9.401, 3.356, 14.228], [8.876, 2.924, 10.128], [5.912, 9.724, 10.893], [9.926, 2.997, 12.748], [1.323, 4.971, 5.893], [8.034, 4.657, 5.616], [4.728, 7.453, 6.04], [4.507, 6.543, 8.493], [7.152, 0.854, 8.74], [3.943, 8.838, 6.336], [0.84, 8.656, 12.137], [4.949, 4.838, 6.341], [9.646, 4.343, 9.639], [9.481, 3.463, 7.44], [6.614, 1.457, 5.543], [8.233, 0.871, 7.521], [0.058, 4.29, 5.154], [7.074, 10.165, 9.808], [0.866, 6.158, 11.352], [3.846, 7.927, 9.19], [1.112, 4.947, 7.521], [1.286, 8.006, 5.874], [9.857, 1.654, 10.091], [3.718, 2.209, 10.212], [4.82, 10.1, 5.909], [6.773, 6.34, 7.307], [0.787, 3.747, 12.273], [9.581, 8.708, 16.12], [9.26, 3.594, 5.822], [5.319, 1.043, 6.399], [2.709, 2.977, 9.235], [2.495, 7.729, 10.069], [4.47, 2.007, 11.631], [9.29, 6.03, 7.504], [9.034, 8.709, 5.795], [0.013, 8.662, 5.146], [8.076, 6.075, 6.423], [2.578, 8.879, 5.485], [1.52, 6.485, 5.396], [8.101, 0.973, 5.898], [6.634, 8.922, 12.07], [1.044, 7.692, 10.877], [8.283, 9.082, 15.236], [9.284, 0.438, 17.516], [3.565, 8.89, 7.914], [4.25, 2.17, 6.003], [5.218, 0.57, 11.48], [8.706, 3.263, 11.704], [6.917, 5.302, 22.148], [2.586, 1.586, 16.347], [4.205, 5.539, 22.248], [5.11, 8.666, 18.522], [8.254, 0.038, 14.51], [4.569, 9.858, 16.929], [1.979, 3.595, 18.703], [4.322, 1.636, 22.287], [8.229, 0.187, 22.29], [5.125, 1.559, 15.26], [7.362, 3.851, 18.987], [8.531, 9.04, 18.166], [4.342, 7.286, 17.303], [6.986, 7.229, 21.462], [1.423, 3.495, 20.679], [5.283, 7.252, 22.681], [0.003, 3.419, 22.267], [3.49, 2.138, 12.929], [7.861, 7.923, 14.164], [9.385, 1.542, 15.109], [2.831, 9.779, 13.952], [0.87, 0.176, 17.102], [8.263, 1.392, 19.913], [1.903, 8.917, 16.544], [9.579, 9.01, 22.083], [9.549, 4.344, 17.728], [3.387, 2.18, 18.035], [6.597, 5.496, 16.756], [3.564, 2.69, 14.883], [8.046, 7.987, 22.854], [8.332, 6.112, 20.317], [9.195, 5.039, 21.842], [5.712, 1.886, 20.854], [6.15, 0.749, 16.708], [2.736, 2.046, 21.206], [4.915, 5.326, 20.433], [0.539, 0.352, 15.034], [2.351, 4.952, 21.685], [3.0, 10.428, 22.447], [8.504, 8.943, 20.373], [6.407, 3.808, 20.7], [5.277, 1.84, 18.131], [1.829, 6.815, 19.053], [7.737, 2.124, 16.494], [10.278, 6.699, 22.328], [4.194, 8.866, 21.917], [4.718, 5.576, 16.298], [3.659, 8.724, 15.418], [4.652, 3.586, 22.762], [5.513, 10.447, 22.408], [8.04, 3.226, 21.746], [6.656, 10.18, 18.693], [9.378, 7.124, 18.047], [7.944, 5.754, 18.237], [3.521, 9.341, 20.045], [9.406, 1.731, 21.624], [6.878, 7.543, 18.524], [0.227, 0.281, 22.235], [1.788, 3.944, 15.092], [8.794, 2.407, 18.148], [6.849, 0.046, 20.782], [0.969, 4.091, 16.992], [2.144, 0.713, 18.714], [2.898, 7.279, 22.143], [1.708, 0.15, 20.714], [7.203, 9.347, 16.452], [1.315, 6.757, 20.936], [5.82, 8.7, 20.514], [0.305, 1.794, 20.134], [0.109, 5.036, 20.338], [0.857, 8.726, 21.05], [0.199, 9.308, 18.525], [5.332, 8.414, 14.347], [10.22, 1.395, 12.973], [4.989, 4.906, 12.677], [3.382, 6.689, 15.002], [3.768, 3.923, 16.875], [0.786, 7.605, 17.605], [0.042, 2.275, 16.81], [4.787, 4.364, 14.534], [5.524, 3.278, 11.747], [1.504, 5.982, 14.369], [1.229, 10.442, 13.017], [0.939, 6.022, 16.416]]}, "structure_after_r2SCAN": {"cell_angstrom": [10.5, 10.5, 28.0], "elements": "O O O Si O O Si Si O O O O O O Si O O Si Si O O O Si O O Si Si Si Si O O O Si Si O O O O O O O O O Si O Si O O O O O O Si Si Si O Si O Si O Si O O Si O Si Si O O O O O O O Hf Hf O O O Hf O O O Hf O Hf Hf O O O O Hf O Hf O O Hf O Hf O Hf O O Hf O Hf O O O O O O Hf O O O O Hf Hf Hf O O O O O Hf O Hf O O O Hf Hf Hf O O Hf O Hf O O O O O O O Sn O O Sn O O O Sn Sn O", "tags": "010101000100110001111001111100000010100001110011001100111000000011110011212111122111122221111111211112222122122221112211222111121211211221221121111111111111", "positions_angstrom": [[1.491, 1.993, 8.768], [2.124, 4.059, 10.153], [9.067, 2.102, 5.262], [6.717, 7.543, 13.048], [9.126, 8.83, 7.42], [10.334, 7.799, 9.77], [10.117, 4.784, 8.144], [3.852, 3.66, 6.431], [1.049, 8.034, 7.486], [4.95, 8.598, 10.12], [8.272, 7.332, 5.419], [5.706, 0.946, 7.989], [7.57, 2.271, 9.558], [0.371, 10.147, 8.81], [5.2, 6.271, 7.046], [8.322, 10.027, 5.224], [3.523, 3.583, 7.991], [0.788, 0.877, 9.738], [1.711, 4.773, 11.488], [3.087, 5.021, 12.395], [6.4, 6.083, 12.294], [2.605, 4.09, 5.519], [10.39, 8.672, 8.422], [1.714, 0.448, 10.974], [9.442, 3.069, 14.392], [8.958, 2.888, 10.192], [6.036, 9.565, 10.816], [10.009, 2.945, 12.911], [1.323, 4.971, 5.893], [8.034, 4.657, 5.616], [4.728, 7.453, 6.04], [4.507, 6.543, 8.493], [7.152, 0.854, 8.74], [3.943, 8.838, 6.336], [0.89, 8.601, 12.112], [4.949, 4.838, 6.341], [9.704, 4.308, 9.656], [9.481, 3.463, 7.44], [6.614, 1.457, 5.543], [8.233, 0.871, 7.521], [0.058, 4.29, 5.154], [7.137, 10.086, 9.718], [0.928, 6.132, 11.343], [3.857, 7.91, 9.166], [1.112, 4.947, 7.521], [1.286, 8.006, 5.874], [9.941, 1.625, 10.181], [3.787, 2.026, 10.092], [4.82, 10.1, 5.909], [6.773, 6.34, 7.307], [0.84, 3.993, 12.67], [10.064, 8.135, 15.704], [9.26, 3.594, 5.822], [5.319, 1.043, 6.399], [2.761, 2.883, 9.214], [2.518, 7.686, 10.05], [4.497, 1.766, 11.523], [9.29, 6.03, 7.504], [9.034, 8.709, 5.795], [0.013, 8.662, 5.146], [8.076, 6.075, 6.423], [2.578, 8.879, 5.485], [1.52, 6.485, 5.396], [8.101, 0.973, 5.898], [6.818, 8.681, 11.898], [1.074, 7.669, 10.839], [8.716, 8.556, 14.916], [9.574, -0.248, 17.276], [3.565, 8.89, 7.914], [4.25, 2.17, 6.003], [5.332, 0.388, 11.427], [8.885, 3.263, 11.786], [7.085, 4.424, 21.872], [2.964, 0.707, 16.16], [4.373, 4.661, 21.972], [5.259, 7.814, 18.294], [8.682, -0.451, 14.27], [4.903, 8.954, 16.607], [2.289, 2.863, 18.498], [4.49, 0.758, 22.011], [8.397, -0.691, 22.014], [5.505, 0.792, 14.983], [7.531, 3.035, 18.725], [8.733, 8.313, 17.944], [4.432, 6.222, 17.495], [7.155, 6.351, 21.186], [1.591, 2.617, 20.403], [5.452, 6.374, 22.405], [0.171, 2.541, 21.991], [3.489, 1.762, 12.807], [8.146, 7.483, 13.811], [9.627, 1.122, 15.033], [3.138, 9.532, 13.679], [1.103, -0.504, 16.862], [8.405, 0.511, 19.657], [2.183, 8.253, 16.265], [9.748, 8.131, 21.807], [9.691, 3.674, 17.615], [3.618, 1.384, 17.88], [6.868, 4.706, 16.437], [3.936, 1.889, 14.819], [8.214, 7.109, 22.578], [8.5, 5.234, 20.041], [9.363, 4.161, 21.566], [5.88, 1.008, 20.578], [6.46, -0.033, 16.516], [2.904, 1.167, 20.93], [5.083, 4.448, 20.157], [0.812, -0.043, 14.814], [2.519, 4.073, 21.409], [3.168, 9.55, 22.171], [8.672, 8.065, 20.097], [6.575, 2.929, 20.424], [5.472, 0.926, 17.934], [1.579, 5.609, 18.488], [7.986, 1.408, 16.398], [10.446, 5.821, 22.052], [4.363, 7.988, 21.641], [4.993, 4.806, 16.268], [3.831, 8.302, 15.026], [4.82, 2.708, 22.486], [5.681, 9.568, 22.132], [8.208, 2.348, 21.47], [6.871, 9.34, 18.415], [9.466, 6.427, 17.546], [8.116, 5.015, 18.0], [3.645, 8.45, 19.768], [9.574, 0.853, 21.348], [7.062, 6.782, 18.223], [0.395, -0.597, 21.959], [2.088, 3.151, 15.184], [9.076, 1.646, 18.073], [7.017, -0.832, 20.506], [1.059, 3.659, 17.094], [2.333, -0.067, 18.496], [3.066, 6.401, 21.867], [1.877, -0.729, 20.438], [7.622, 8.683, 16.141], [1.483, 5.878, 20.66], [5.988, 7.822, 20.238], [0.384, 1.016, 19.778], [0.269, 4.14, 20.083], [1.025, 7.847, 20.774], [0.428, 8.523, 18.25], [5.524, 7.825, 14.052], [10.552, 1.412, 12.955], [5.16, 4.672, 12.622], [3.614, 6.167, 14.872], [4.26, 3.011, 16.687], [0.892, 6.931, 17.126], [0.363, 1.706, 16.752], [4.763, 3.869, 14.341], [5.517, 3.055, 11.655], [2.215, 4.901, 14.344], [1.497, 10.344, 12.885], [0.938, 5.367, 15.806]]}, "run_times": ["melt and quench of 2 cells with the learned potential PET-MAD, 64 runs (156 atoms): 2,024 to 5,084 s each on 4 vCPUs (AMD EPYC, Intel Xeon).", "r²SCAN relaxation, 128 runs (156 atoms): 91 to 918 s each on 16 vCPUs (AMD EPYC, Intel Xeon).", "HSE06 single point, 4 runs (156 atoms): 401 to 711 s each on 16 vCPUs (AMD EPYC, Intel Xeon)."]}